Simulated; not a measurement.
{"formula": "Li4ZnSeO6", "space_group": "C2", "property": "spin–orbit splittings at the band edges", "method": {"name": "r²SCAN with spin–orbit coupling", "program": "dft", "known_error": "In our tests on 11 semiconductors with no atom heavier than tellurium, r²SCAN's split-off energies were typically 5% under the measured ones (in Carrier and Wei, arXiv:cond-mat/0403409), while its gaps are usually too narrow, and its spin splittings have had only one test against measurement (Sakano et al., arXiv:1205.3005)."}, "notes": ["The bands, and so the gap, were made self-consistent with spin–orbit coupling, with no atom moved.", "Coordinates of k are in the reciprocal axes of the conventional cell.", "The remaining notes are on the crystal's structure and ground state.", "The gap in r²SCAN is typically 20 to 30% too narrow, by our tests."], "structure": {"cell": {"a": 5.08, "b": 8.76, "c": 5.024, "beta": 110.42}, "sites": [["Li", "2a", 0, 0, 0], ["Li", "2a", 0, 0.3151, 0], ["Li", "2a", 0, 0.6649, 0], ["Li", "2b", 0, 0.8277, 0.5], ["Zn", "2b", 0, 0.4929, 0.5], ["Se", "2b", 0, 0.1599, 0.5], ["O", "4c", 0.2192, 0.1596, 0.2844], ["O", "4c", 0.2184, 0.3075, 0.729], ["O", "4c", 0.2225, 0.0152, 0.7289]], "relaxed_in": "r²SCAN", "starting_structure": "a calculated one from the Open Quantum Materials Database"}, "values": {"r²SCAN_gap_without_the_coupling_eV": 2.87, "r²SCAN_gap_with_the_coupling_eV": 2.87, "valence_top_at": "near k = (0.08, 1, −0.08)", "conduction_bottom_at": "Γ", "valence_spin_splitting_meV": 4, "valence_spin_splitting_coefficient_α_eV_Å": "under 0.05", "conduction_spin_splitting_meV": 0, "conduction_spin_splitting_coefficient_α_eV_Å": "under 0.05"}, "ground_state": {"method": "r²SCAN", "program": "dft", "energy_above_hull_meV_per_atom": 22, "magnetic_order": "none"}, "notes_on_the_results": {"notes": ["Without the coupling, neither edge is a threefold level that lies clear of the other bands, so no split-off energy is given.", "Spins at the valence edge: the band's two branches lie 3.6 meV apart. The edge lies 0.126 Å⁻¹ from the zone-boundary point k = (0, 1, 0), where time reversal makes them meet, and 3.3 meV higher than the band there. Near that point they have no splitting that is linear in k, or one with a coefficient under 0.05 eV Å. The fit gives about 0.017, which is too small to be resolved here.", "Spins at the conduction edge: the band's two branches lie within 1 meV of each other. Near Γ they have no splitting that is linear in k, or one with a coefficient under 0.05 eV Å."]}, "run_times": {"this_property": ["r²SCAN+SOC single point with band energies (12 atoms, 100 k-points, with a search for the band edges over many further k-points): 21 s on 16 vCPUs (Intel Xeon)."]}}